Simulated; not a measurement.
{"formula": "BaCu2Se2", "space_group": "Pnma", "property": "electric field gradients and quadrupole couplings", "method": {"name": "r²SCAN", "program": "dft", "known_error": "In our tests on 74 crystals, 83 quadrupole couplings of various elements lay typically 10% from the measured ones, and within 25% four times in five, though small ones can be far off."}, "notes": ["The gradients are for atoms at rest. Vzz is the tensor's principal value of largest size. A coupling is the size of eQVzz/h, for the isotope's tabulated quadrupole moment Q (Stone, IAEA, INDC(NDS)-0833, 2021). A site's number counts its element's sites in the structure's order.", "The remaining notes are on the crystal's structure and ground state.", "r²SCAN puts Cu's and Ag's filled d levels too high, so such a compound's gap is typically 0.6 to 1.1 eV too narrow, and can close."], "caution": "Some of these results are doubtful; see the notes after them.", "values": {"sites": {"Ba": {"Vzz_1e21_V_per_m2": -5.18, "asymmetry": 0.03, "isotope": "137Ba", "quadrupole_coupling_size_MHz": 29.6, "highest_NQR_line_MHz": 14.8}, "Cu1": {"Vzz_1e21_V_per_m2": -2.35, "asymmetry": 0.63, "Vzz_axis": "along b", "isotope": "63Cu", "quadrupole_coupling_size_MHz": 12.5, "highest_NQR_line_MHz": 6.64}, "Cu2": {"Vzz_1e21_V_per_m2": -0.76, "asymmetry": 0.68, "Vzz_axis": "at 54° to its shortest bond (to Se)", "isotope": "63Cu", "quadrupole_coupling_size_MHz": 4.06, "highest_NQR_line_MHz": 2.18}, "Se1": {"Vzz_1e21_V_per_m2": -7.21, "asymmetry": 0.73}, "Se2": {"Vzz_1e21_V_per_m2": -14.3, "asymmetry": 0.91}}}, "structure": {"cell": {"a": 9.576, "b": 4.198, "c": 10.783}, "sites": [["Ba", "4c", 0.2414, 0.25, 0.1772], ["Cu", "4c", 0.0555, 0.25, 0.8885], ["Cu", "4c", 0.0783, 0.25, 0.4572], ["Se", "4c", 0.341, 0.25, 0.4608], ["Se", "4c", 0.4788, 0.25, 0.8309]], "relaxed_in": "r²SCAN", "starting_structure": "a measured one from the Crystallography Open Database"}, "ground_state": {"method": "r²SCAN", "program": "dft", "energy_above_hull_meV_per_atom": 1, "magnetic_order": "none"}, "notes_on_the_results": {"notes": ["By Löwdin's projections, Cu1's d orbitals hold 9.83 electrons, and dxy + dx²−y² − (dxz + dyz)/2 − dz² is 0.00, with z along the axis of Vzz; Cu2's d orbitals hold 9.83 electrons, and dxy + dx²−y² − (dxz + dyz)/2 − dz² is 0.00, with z along the axis of Vzz. These counts move charge from anions to cations, so they compare only between sites with like neighbours, and to about 0.03 electron. A positive imbalance makes Vzz more positive, but uneven p orbitals, which aren't counted, often outweigh it.", "Where the asymmetry is near 1, Vzz's sign and axis say little.", "The remaining notes are on the crystal's structure and ground state.", "An estimate puts this formula's other structure higher. It rests on a stored DFT result in the DFT code's r²SCAN+D3, shifted by a fit to the scale of the DFT code's r²SCAN. Only the shift depends on a structure that a learned potential relaxed."]}, "run_times": {"this_property": ["r²SCAN single point with electric field gradients (20 atoms, 96 k-points): 50 s on 4 vCPUs (AMD EPYC).", "r²SCAN single point (20 atoms, 96 k-points): 69 s on 4 vCPUs (AMD EPYC).", "Together these used 7.9 vCPU-minutes."]}}